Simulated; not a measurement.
{"series": "A molecule breaks one of its bonds on a bare surface (the etchant: F₂)", "what_changes": "the surface and its site", "about": "These values are gathered from the members' own records, and the series may have further members that aren't given here. A pair of members is compared in the methods that have both. The methods disagree on it if two put it in opposite orders, each by more than any stated margin, and it's otherwise too close to tell if one is within that margin. Signs are counted likewise. A percentage is null where the mean size is within the margin. Agreement between methods doesn't show that they're right.", "quantities": [{"quantity": "the barrier from the lowest earlier minimum on the surface to the saddle, in eV", "methods_and_checks": ["Plane-wave PAW DFT on slabs in VASP 6.6.1, with no zero-point terms. A learned potential proposed the structures, r²SCAN+rVV10 converged them, and any other method is a single point on those. This sort of step hasn't been checked against measurements. Where 17 saddles from the same search were set against experiments, mostly for small molecules on silicon and metals, r²SCAN+rVV10's energy from the gas was off by 0.38 eV on average (70% of their mean size), and too low in 16. These checks, and any counts of repeated searches, are from calculations in our DFT code, another code. The quickest 26 of 28 steps that were searched afresh in both codes had the same sort of outcome, though in one a search found only a part of the path. Their r²SCAN+rVV10 barriers and other energies differed by a mean 0.018 eV (under 2%), and by at most 0.05 eV but for two reaction energies (0.13 and 0.28 eV), whose searches probably found different products. The other 2 weren't compared. RPBE has no dispersion term, so can put a state that dispersion binds, as it does a large adsorbed molecule, far too high. The methods' agreement is therefore also counted without it."], "members": [{"member": "a free monolayer of MoSe₂", "note": "A path with no barrier was found."}, {"member": "a free monolayer of MoS₂, with one top S in 16 missing", "note": "A path with no barrier was found."}, {"member": "a free monolayer of WS₂", "note": "A path with no barrier was found."}, {"member": "a free monolayer of h-BN", "note": "Its own record lists a doubt. Its path leads to F (near the surface, with no covalent bond to it) + F (on 1 B), in a form 1.59 eV above the lowest product found in r²SCAN+rVV10. The barrier to that one wasn't calculated.", "r²SCAN+rVV10": 0.21, "HSE06-D3(BJ)": 0.35, "rev-vdW-DF2": 0.18, "RPBE": 0.26}, {"member": "bare AlN(10-10)", "note": "A path with no barrier was found."}, {"member": "bare Cu₂O(111)", "note": "A path with no barrier was found. One of its states has no gap, and so no true spin state."}, {"member": "bare GaAs(110)", "note": "A path with no barrier was found."}, {"member": "bare GaN(10-10)", "note": "A path with no barrier was found."}, {"member": "bare Ge(100), with buckled dimers (p(2×2))", "note": "A path with no barrier was found."}, {"member": "bare Ge(111), with adatoms and rest atoms (2×2)", "note": "A path with no barrier was found."}, {"member": "bare MgO(100)", "note": "A path with no barrier was found."}, {"member": "bare Si(100), with buckled dimers (p(2×2))", "note": "A path with no barrier was found."}, {"member": "bare Si₀.₅Ge₀.₅(100), with buckled dimers (p(2×2))", "note": "A path with no barrier was found."}, {"member": "bare amorphous Al₂O₃", "note": "A path with no barrier was found. One of its states has no gap, and so no true spin state."}, {"member": "bare amorphous InGaZnO₄", "note": "A path with no barrier was found."}, {"member": "bare anatase TiO₂(101)", "r²SCAN+rVV10": 0.01, "HSE06-D3(BJ)": 0.1, "rev-vdW-DF2": 0.0, "RPBE": 0.08}, {"member": "bare bixbyite In₂O₃(111)", "note": "A path with no barrier was found."}, {"member": "bare diamond(100), with symmetric dimers (2×1)", "note": "A path with no barrier was found."}, {"member": "bare hexagonal La₂O₃(0001)", "note": "A path with no barrier was found."}, {"member": "bare monoclinic ZrO₂(-111)", "note": "A path with no barrier was found."}, {"member": "bare rutile GeO₂(110)", "note": "A path with no barrier was found."}, {"member": "bare rutile SnO₂(110)", "note": "A path with no barrier was found."}, {"member": "bare wurtzite ZnO(10-10)", "note": "A path with no barrier was found."}, {"member": "bare α-Al₂O₃(0001)", "note": "A path with no barrier was found."}, {"member": "bare α-Al₂O₃(1-102)", "note": "A path with no barrier was found."}, {"member": "bare β-Si₃N₄(0001)", "note": "A path with no barrier was found."}, {"member": "bare β-Si₃N₄(10-10)", "note": "A path with no barrier was found."}], "agreement": {"margin": 0.03, "all methods but RPBE": {"on_each_member's_sign": {"agree": 1, "disagree": 0, "too_close_to_tell": 1}, "on_each_pair's_order": {"agree": 1, "disagree": 0}}, "all methods": {"on_each_member's_sign": {"agree": 1, "disagree": 0, "too_close_to_tell": 1}, "on_each_pair's_order": {"agree": 1, "disagree": 0}}, "HSE06-D3(BJ) against r²SCAN+rVV10": {"on_each_member's_sign": {"agree": 1, "disagree": 0, "too_close_to_tell": 1}, "on_each_pair's_order": {"agree": 1, "disagree": 0}, "mean_difference": 0.115, "mean_absolute_difference_as_percent_of_the_mean_size": 104.5, "mean_absolute_difference_in_changes_between_members_as_percent_of_their_mean_size": 25.0}, "rev-vdW-DF2 against r²SCAN+rVV10": {"on_each_member's_sign": {"agree": 1, "disagree": 0, "too_close_to_tell": 1}, "on_each_pair's_order": {"agree": 1, "disagree": 0}, "mean_difference": -0.02, "mean_absolute_difference_as_percent_of_the_mean_size": 18.2, "mean_absolute_difference_in_changes_between_members_as_percent_of_their_mean_size": 10.0}, "RPBE against r²SCAN+rVV10": {"on_each_member's_sign": {"agree": 1, "disagree": 0, "too_close_to_tell": 1}, "on_each_pair's_order": {"agree": 1, "disagree": 0}, "mean_difference": 0.06, "mean_absolute_difference_as_percent_of_the_mean_size": 54.5, "mean_absolute_difference_in_changes_between_members_as_percent_of_their_mean_size": 10.0}}}, {"quantity": "the largest rise on the whole way from the reactants to the products, any desorption included, in eV", "methods_and_checks": ["Plane-wave PAW DFT on slabs in VASP 6.6.1, with no zero-point terms. A learned potential proposed the structures, r²SCAN+rVV10 converged them, and any other method is a single point on those. This sort of step hasn't been checked against measurements. Where 17 saddles from the same search were set against experiments, mostly for small molecules on silicon and metals, r²SCAN+rVV10's energy from the gas was off by 0.38 eV on average (70% of their mean size), and too low in 16. These checks, and any counts of repeated searches, are from calculations in our DFT code, another code. The quickest 26 of 28 steps that were searched afresh in both codes had the same sort of outcome, though in one a search found only a part of the path. Their r²SCAN+rVV10 barriers and other energies differed by a mean 0.018 eV (under 2%), and by at most 0.05 eV but for two reaction energies (0.13 and 0.28 eV), whose searches probably found different products. The other 2 weren't compared. RPBE has no dispersion term, so can put a state that dispersion binds, as it does a large adsorbed molecule, far too high. The methods' agreement is therefore also counted without it."], "members": [{"member": "a free monolayer of MoSe₂", "note": "No saddle was found.", "r²SCAN+rVV10": 0.0}, {"member": "a free monolayer of MoS₂, with one top S in 16 missing", "note": "No saddle was found.", "r²SCAN+rVV10": 0.0}, {"member": "a free monolayer of WS₂", "note": "No saddle was found.", "r²SCAN+rVV10": 0.0}, {"member": "a free monolayer of h-BN", "note": "Its own record lists a doubt. Its path leads to F (near the surface, with no covalent bond to it) + F (on 1 B), in a form 1.59 eV above the lowest product found in r²SCAN+rVV10. The barrier to that one wasn't calculated.", "r²SCAN+rVV10": 0.21, "HSE06-D3(BJ)": 0.45, "rev-vdW-DF2": 0.18, "RPBE": 0.26}, {"member": "bare AlN(10-10)", "note": "No saddle was found.", "r²SCAN+rVV10": 0.0}, {"member": "bare Cu₂O(111)", "note": "No saddle was found. Its own record lists a doubt. Its path starts with one bond already parted, for which no saddle was located. One of its states has no gap, and so no true spin state.", "r²SCAN+rVV10": 0.0}, {"member": "bare GaAs(110)", "note": "No saddle was found.", "r²SCAN+rVV10": 0.0}, {"member": "bare GaN(10-10)", "note": "No saddle was found. Its own record lists a doubt. Its path starts with one bond already parted, for which no saddle was located.", "r²SCAN+rVV10": 0.0}, {"member": "bare Ge(100), with buckled dimers (p(2×2))", "note": "No saddle was found. Its own record lists a doubt.", "r²SCAN+rVV10": 0.0}, {"member": "bare Ge(111), with adatoms and rest atoms (2×2)", "note": "No saddle was found. Its own record lists a doubt. Its path starts with one bond already parted, for which no saddle was located.", "r²SCAN+rVV10": 0.0}, {"member": "bare MgO(100)", "note": "No saddle was found.", "r²SCAN+rVV10": 0.0}, {"member": "bare Si(100), with buckled dimers (p(2×2))", "note": "No saddle was found. Its own record lists a doubt. Its path starts with one bond already parted, for which no saddle was located.", "r²SCAN+rVV10": 0.0}, {"member": "bare Si₀.₅Ge₀.₅(100), with buckled dimers (p(2×2))", "note": "No saddle was found. Its own record lists a doubt. Its path starts with one bond already parted, for which no saddle was located.", "r²SCAN+rVV10": 0.0}, {"member": "bare amorphous Al₂O₃", "note": "A path with no barrier was found. The rise from the adsorbed complex is unknown. One of its states has no gap, and so no true spin state."}, {"member": "bare amorphous InGaZnO₄", "note": "A path with no barrier was found. The rise from the adsorbed complex is unknown."}, {"member": "bare anatase TiO₂(101)", "r²SCAN+rVV10": 0.01, "HSE06-D3(BJ)": 0.1, "rev-vdW-DF2": 0.0, "RPBE": 0.19}, {"member": "bare bixbyite In₂O₃(111)", "note": "A path with no barrier was found. The rise from the adsorbed complex is unknown."}, {"member": "bare diamond(100), with symmetric dimers (2×1)", "note": "No saddle was found. Its own record lists a doubt.", "r²SCAN+rVV10": 0.0}, {"member": "bare hexagonal La₂O₃(0001)", "note": "No saddle was found.", "r²SCAN+rVV10": 0.0}, {"member": "bare monoclinic ZrO₂(-111)", "note": "No saddle was found.", "r²SCAN+rVV10": 0.0}, {"member": "bare rutile GeO₂(110)", "note": "A path with no barrier was found. The rise from the adsorbed complex is unknown."}, {"member": "bare rutile SnO₂(110)", "note": "No saddle was found. Its own record lists a doubt.", "r²SCAN+rVV10": 0.0}, {"member": "bare wurtzite ZnO(10-10)", "note": "No saddle was found.", "r²SCAN+rVV10": 0.0}, {"member": "bare α-Al₂O₃(0001)", "note": "No saddle was found.", "r²SCAN+rVV10": 0.0}, {"member": "bare α-Al₂O₃(1-102)", "note": "No saddle was found. Its own record lists a doubt.", "r²SCAN+rVV10": 0.0}, {"member": "bare β-Si₃N₄(0001)", "note": "No saddle was found. Its own record lists a doubt.", "r²SCAN+rVV10": 0.0}, {"member": "bare β-Si₃N₄(10-10)", "note": "No saddle was found. Its own record lists a doubt. Its path starts with one bond already parted, for which no saddle was located.", "r²SCAN+rVV10": 0.0}], "agreement": {"margin": 0.03, "all methods but RPBE": {"on_each_member's_sign": {"agree": 1, "disagree": 0, "too_close_to_tell": 1}, "on_each_pair's_order": {"agree": 1, "disagree": 0}}, "all methods": {"on_each_member's_sign": {"agree": 1, "disagree": 0, "too_close_to_tell": 1}, "on_each_pair's_order": {"agree": 1, "disagree": 0}}, "HSE06-D3(BJ) against r²SCAN+rVV10": {"on_each_member's_sign": {"agree": 1, "disagree": 0, "too_close_to_tell": 1}, "on_each_pair's_order": {"agree": 1, "disagree": 0}, "mean_difference": 0.165, "mean_absolute_difference_as_percent_of_the_mean_size": 150.0, "mean_absolute_difference_in_changes_between_members_as_percent_of_their_mean_size": 75.0}, "rev-vdW-DF2 against r²SCAN+rVV10": {"on_each_member's_sign": {"agree": 1, "disagree": 0, "too_close_to_tell": 1}, "on_each_pair's_order": {"agree": 1, "disagree": 0}, "mean_difference": -0.02, "mean_absolute_difference_as_percent_of_the_mean_size": 18.2, "mean_absolute_difference_in_changes_between_members_as_percent_of_their_mean_size": 10.0}, "RPBE against r²SCAN+rVV10": {"on_each_member's_sign": {"agree": 1, "disagree": 0, "too_close_to_tell": 1}, "on_each_pair's_order": {"agree": 1, "disagree": 0}, "mean_difference": 0.115, "mean_absolute_difference_as_percent_of_the_mean_size": 104.5, "mean_absolute_difference_in_changes_between_members_as_percent_of_their_mean_size": 65.0}}}, {"quantity": "the saddle's energy from the gas, in eV", "methods_and_checks": ["Plane-wave PAW DFT on slabs in VASP 6.6.1, with no zero-point terms. A learned potential proposed the structures, r²SCAN+rVV10 converged them, and any other method is a single point on those. This sort of step hasn't been checked against measurements. Where 17 saddles from the same search were set against experiments, mostly for small molecules on silicon and metals, r²SCAN+rVV10's energy from the gas was off by 0.38 eV on average (70% of their mean size), and too low in 16. These checks, and any counts of repeated searches, are from calculations in our DFT code, another code. The quickest 26 of 28 steps that were searched afresh in both codes had the same sort of outcome, though in one a search found only a part of the path. Their r²SCAN+rVV10 barriers and other energies differed by a mean 0.018 eV (under 2%), and by at most 0.05 eV but for two reaction energies (0.13 and 0.28 eV), whose searches probably found different products. The other 2 weren't compared. RPBE has no dispersion term, so can put a state that dispersion binds, as it does a large adsorbed molecule, far too high. The methods' agreement is therefore also counted without it."], "members": [{"member": "a free monolayer of MoSe₂", "note": "A path with no barrier was found."}, {"member": "a free monolayer of MoS₂, with one top S in 16 missing", "note": "A path with no barrier was found."}, {"member": "a free monolayer of WS₂", "note": "A path with no barrier was found."}, {"member": "a free monolayer of h-BN", "note": "Its own record lists a doubt. Its path leads to F (near the surface, with no covalent bond to it) + F (on 1 B), in a form 1.59 eV above the lowest product found in r²SCAN+rVV10. The barrier to that one wasn't calculated.", "r²SCAN+rVV10": -0.07, "HSE06-D3(BJ)": 0.45, "rev-vdW-DF2": -0.2, "RPBE": 0.14}, {"member": "bare AlN(10-10)", "note": "A path with no barrier was found."}, {"member": "bare Cu₂O(111)", "note": "A path with no barrier was found. One of its states has no gap, and so no true spin state."}, {"member": "bare GaAs(110)", "note": "A path with no barrier was found."}, {"member": "bare GaN(10-10)", "note": "A path with no barrier was found."}, {"member": "bare Ge(100), with buckled dimers (p(2×2))", "note": "A path with no barrier was found."}, {"member": "bare Ge(111), with adatoms and rest atoms (2×2)", "note": "A path with no barrier was found."}, {"member": "bare MgO(100)", "note": "A path with no barrier was found."}, {"member": "bare Si(100), with buckled dimers (p(2×2))", "note": "A path with no barrier was found."}, {"member": "bare Si₀.₅Ge₀.₅(100), with buckled dimers (p(2×2))", "note": "A path with no barrier was found."}, {"member": "bare amorphous Al₂O₃", "note": "A path with no barrier was found. One of its states has no gap, and so no true spin state."}, {"member": "bare amorphous InGaZnO₄", "note": "A path with no barrier was found."}, {"member": "bare anatase TiO₂(101)", "r²SCAN+rVV10": -0.29, "HSE06-D3(BJ)": 0.01, "rev-vdW-DF2": -0.22, "RPBE": 0.19}, {"member": "bare bixbyite In₂O₃(111)", "note": "A path with no barrier was found."}, {"member": "bare diamond(100), with symmetric dimers (2×1)", "note": "A path with no barrier was found."}, {"member": "bare hexagonal La₂O₃(0001)", "note": "A path with no barrier was found."}, {"member": "bare monoclinic ZrO₂(-111)", "note": "A path with no barrier was found."}, {"member": "bare rutile GeO₂(110)", "note": "A path with no barrier was found."}, {"member": "bare rutile SnO₂(110)", "note": "A path with no barrier was found."}, {"member": "bare wurtzite ZnO(10-10)", "note": "A path with no barrier was found."}, {"member": "bare α-Al₂O₃(0001)", "note": "A path with no barrier was found."}, {"member": "bare α-Al₂O₃(1-102)", "note": "A path with no barrier was found."}, {"member": "bare β-Si₃N₄(0001)", "note": "A path with no barrier was found."}, {"member": "bare β-Si₃N₄(10-10)", "note": "A path with no barrier was found."}], "agreement": {"margin": 0.03, "all methods but RPBE": {"on_each_member's_sign": {"agree": 0, "disagree": 1, "too_close_to_tell": 1}, "on_each_pair's_order": {"agree": 0, "disagree": 0, "too_close_to_tell": 1}}, "all methods": {"on_each_member's_sign": {"agree": 0, "disagree": 2}, "on_each_pair's_order": {"agree": 0, "disagree": 1}}, "HSE06-D3(BJ) against r²SCAN+rVV10": {"on_each_member's_sign": {"agree": 0, "disagree": 1, "too_close_to_tell": 1}, "on_each_pair's_order": {"agree": 1, "disagree": 0}, "mean_difference": 0.41, "mean_absolute_difference_as_percent_of_the_mean_size": 227.8, "mean_absolute_difference_in_changes_between_members_as_percent_of_their_mean_size": 100.0}, "rev-vdW-DF2 against r²SCAN+rVV10": {"on_each_member's_sign": {"agree": 2, "disagree": 0}, "on_each_pair's_order": {"agree": 0, "disagree": 0, "too_close_to_tell": 1}, "mean_difference": -0.03, "mean_absolute_difference_as_percent_of_the_mean_size": 55.6, "mean_absolute_difference_in_changes_between_members_as_percent_of_their_mean_size": 90.9}, "RPBE against r²SCAN+rVV10": {"on_each_member's_sign": {"agree": 0, "disagree": 2}, "on_each_pair's_order": {"agree": 0, "disagree": 1}, "mean_difference": 0.345, "mean_absolute_difference_as_percent_of_the_mean_size": 191.7, "mean_absolute_difference_in_changes_between_members_as_percent_of_their_mean_size": 122.7}}}, {"quantity": "the reaction energy, in eV", "methods_and_checks": ["Plane-wave PAW DFT on slabs in VASP 6.6.1, with no zero-point terms. A learned potential proposed the structures, r²SCAN+rVV10 converged them, and any other method is a single point on those. This sort of step hasn't been checked against measurements. Where 17 saddles from the same search were set against experiments, mostly for small molecules on silicon and metals, r²SCAN+rVV10's energy from the gas was off by 0.38 eV on average (70% of their mean size), and too low in 16. These checks, and any counts of repeated searches, are from calculations in our DFT code, another code. The quickest 26 of 28 steps that were searched afresh in both codes had the same sort of outcome, though in one a search found only a part of the path. Their r²SCAN+rVV10 barriers and other energies differed by a mean 0.018 eV (under 2%), and by at most 0.05 eV but for two reaction energies (0.13 and 0.28 eV), whose searches probably found different products. The other 2 weren't compared. RPBE has no dispersion term, so can put a state that dispersion binds, as it does a large adsorbed molecule, far too high. The methods' agreement is therefore also counted without it. A member's note names its product. In a plain one just one of the gas's bonds has parted, no halogen has taken the site of one of the surface's anions, and no two of those have bonded. A product that has reacted further can lie far lower, and so doesn't compare with plain ones."], "members": [{"member": "a free monolayer of MoSe₂", "note": "Its path ends as 2 F (together on 1 Se).", "r²SCAN+rVV10": -2.18, "HSE06-D3(BJ)": -1.93, "rev-vdW-DF2": -2.15, "RPBE": -1.53}, {"member": "a free monolayer of MoS₂, with one top S in 16 missing", "note": "Its path ends as F (on 1 S) + F (on 3 Mo). It's to the lowest product found, which is at another bond or site than the path. The path's own is -4.81 eV in r²SCAN+rVV10. r²SCAN+rVV10 chose that product, and in RPBE the record's other one is lower. The lowest product found is F (on 1 Mo) + F (on 2 Mo).", "r²SCAN+rVV10": -5.13, "HSE06-D3(BJ)": -4.81, "rev-vdW-DF2": -4.79, "RPBE": -3.68}, {"member": "a free monolayer of WS₂", "note": "Its path ends as 2 F (together on 1 S).", "r²SCAN+rVV10": -1.76, "HSE06-D3(BJ)": -1.52, "rev-vdW-DF2": -1.68, "RPBE": -0.99}, {"member": "a free monolayer of h-BN", "note": "Its own record lists a doubt. Its path ends as F (near the surface, with no covalent bond to it) + F (on 1 B). It's to the lowest product found, which is at another bond or site than the path. The path's own is -0.39 eV in r²SCAN+rVV10. The lowest product found is 2 F (each on 1 B), which leaves two unpaired electrons on the surface's anions.", "r²SCAN+rVV10": -1.98, "HSE06-D3(BJ)": -1.43, "rev-vdW-DF2": -1.91, "RPBE": -1.49}, {"member": "bare AlN(10-10)", "note": "Its path ends as F (on 1 Al) + F (on 1 N). It's to the lowest product found, which is at another bond or site than the path. The path's own is -6.29 eV in r²SCAN+rVV10. The lowest product found is 2 F (each on 1 Al), which leaves two unpaired electrons on the surface's anions.", "r²SCAN+rVV10": -8.23, "HSE06-D3(BJ)": -7.85, "rev-vdW-DF2": -7.43, "RPBE": -7.09}, {"member": "bare Cu₂O(111)", "note": "Its own record lists a doubt. One of its states has no gap, and so no true spin state. Its path ends as F (on 1 Cu) + F (on 3 Cu), with the surface's Cu77–Cu81 and Cu78–Cu90 formed, and Cu77–Cu84 and Cu78–Cu92 parted. It's to the lowest product found, which is at another bond or site than the path. The path's own is -5.99 eV in r²SCAN+rVV10. The lowest product also has Cu77–Cu91, Cu79–Cu83 and Cu80–Cu84 formed, which its energy includes. The lowest product found is 2 F (each on 1 Cu). The product's fragments have taken electrons from the slab's valence band, which all but closes its gap. Semilocal DFT tends to spread such holes out, and so probably puts this product too low.", "r²SCAN+rVV10": -6.4, "HSE06-D3(BJ)": -5.26, "rev-vdW-DF2": -5.87, "RPBE": -5.32}, {"member": "bare GaAs(110)", "note": "Its path ends as F (on 1 As) + F (on 1 Ga).", "r²SCAN+rVV10": -6.21, "HSE06-D3(BJ)": -6.09, "rev-vdW-DF2": -5.95, "RPBE": -5.53}, {"member": "bare GaN(10-10)", "note": "Its own record lists a doubt. Its path ends as 2 F (each on 1 Ga). It's to the lowest product found, which is at another bond or site than the path. The path's own is -5.91 eV in r²SCAN+rVV10. The lowest product found is another form of 2 F (each on 1 Ga), which leaves two unpaired electrons on the surface's anions.", "r²SCAN+rVV10": -6.38, "HSE06-D3(BJ)": -6.1, "rev-vdW-DF2": -5.61, "RPBE": -5.29}, {"member": "bare Ge(100), with buckled dimers (p(2×2))", "note": "Its own record lists a doubt. Its path ends as 2 F (each on 1 Ge).", "r²SCAN+rVV10": -7.59, "HSE06-D3(BJ)": -7.34, "rev-vdW-DF2": -7.01, "RPBE": -6.69}, {"member": "bare Ge(111), with adatoms and rest atoms (2×2)", "note": "Its own record lists a doubt. Its path ends as 2 F (each on 1 Ge).", "r²SCAN+rVV10": -7.21, "HSE06-D3(BJ)": -7.14, "rev-vdW-DF2": -6.71, "RPBE": -6.45}, {"member": "bare MgO(100)", "note": "Its path ends as F (on 1 Mg and 1 O) + F (on 1 Mg). It's to the lowest product found, which is at another bond or site than the path. The path's own is -1.54 eV in r²SCAN+rVV10. The lowest product found is 2 F (each on 2 Mg), which leaves two unpaired electrons on the surface's anions.", "r²SCAN+rVV10": -2.62, "HSE06-D3(BJ)": -2.02, "rev-vdW-DF2": -2.33, "RPBE": -1.9}, {"member": "bare Si(100), with buckled dimers (p(2×2))", "note": "Its own record lists a doubt. Its path ends as 2 F (each on 1 Si). It's to the lowest product found, which is at another bond or site than the path. The path's own is -9.66 eV in r²SCAN+rVV10. The lowest product found is another form of 2 F (each on 1 Si).", "r²SCAN+rVV10": -9.73, "HSE06-D3(BJ)": -9.51, "rev-vdW-DF2": -9.16, "RPBE": -8.78}, {"member": "bare Si₀.₅Ge₀.₅(100), with buckled dimers (p(2×2))", "note": "Its own record lists a doubt. Its path ends as F (on 1 Ge) + F (on 1 Si). It's to the lowest product found, which is at another bond or site than the path. The path's own is -8.33 eV in r²SCAN+rVV10. The lowest product found is 2 F (each on 1 Si).", "r²SCAN+rVV10": -9.26, "HSE06-D3(BJ)": -9.01, "rev-vdW-DF2": -8.66, "RPBE": -8.27}, {"member": "bare amorphous Al₂O₃", "note": "Its own record lists a doubt. One of its states has no gap, and so no true spin state. Its path ends as F (on 1 Al) + F (on 2 Al), with the surface's Al63–O77 formed, and O67–Al75 parted. It's to the lowest product found, which is at another bond or site than the path. The path's own is -4.37 eV in r²SCAN+rVV10. The lowest product also has Al63–O77 formed, and O53–Al62 and O67–Al75 parted, which its energy includes. The lowest product found is another form of F (on 1 Al) + F (on 2 Al), which leaves two unpaired electrons on the surface's anions.", "r²SCAN+rVV10": -4.72, "HSE06-D3(BJ)": -3.96, "rev-vdW-DF2": -4.48, "RPBE": -4.07}, {"member": "bare amorphous InGaZnO₄", "note": "Its own record lists a doubt. Its path ends as F (on 1 O) + F (on 2 Zn). It's to the lowest product found, which is at another bond or site than the path. The path's own is -2.69 eV in r²SCAN+rVV10. The lowest product also has O61–Zn73 parted, which its energy includes. r²SCAN+rVV10 chose that product, and in HSE06-D3(BJ) the record's other one is lower. The lowest product found is 2 F (each on 2 Zn), which leaves two unpaired electrons on the surface's anions. The product's fragments have taken electrons from the slab's valence band, which all but closes its gap. Semilocal DFT tends to spread such holes out, and so probably puts this product too low.", "r²SCAN+rVV10": -3.47, "HSE06-D3(BJ)": -2.49, "rev-vdW-DF2": -2.96, "RPBE": -2.53}, {"member": "bare anatase TiO₂(101)", "note": "Its path ends as F (on 1 O) + F (on 1 Ti). It's to the lowest product found, which is at another bond or site than the path. The path's own is -2.15 eV in r²SCAN+rVV10. The lowest product found is another form of F (on 1 O) + F (on 1 Ti).", "r²SCAN+rVV10": -2.36, "HSE06-D3(BJ)": -2.18, "rev-vdW-DF2": -2.18, "RPBE": -1.71}, {"member": "bare bixbyite In₂O₃(111)", "note": "Its path ends as F (on 1 In and 1 O) + F (on 2 In), with the surface's In103–O115 parted. It's to the lowest product found, which is at another bond or site than the path. The path's own is -2.99 eV in r²SCAN+rVV10. The lowest product found is 2 F (each on 2 In), which leaves two unpaired electrons on the surface's anions. The product's fragments have taken electrons from the slab's valence band, which all but closes its gap. Semilocal DFT tends to spread such holes out, and so probably puts this product too low.", "r²SCAN+rVV10": -4.09, "HSE06-D3(BJ)": -3.52, "rev-vdW-DF2": -3.47, "RPBE": -3.02}, {"member": "bare diamond(100), with symmetric dimers (2×1)", "note": "Its own record lists a doubt. Its path ends as 2 F (each on 1 C). It's to the lowest product found, which is at another bond or site than the path. The path's own is -7.46 eV in r²SCAN+rVV10. The lowest product found is another form of 2 F (each on 1 C).", "r²SCAN+rVV10": -7.98, "HSE06-D3(BJ)": -8.0, "rev-vdW-DF2": -7.56, "RPBE": -6.99}, {"member": "bare hexagonal La₂O₃(0001)", "note": "Its path ends as F (on 2 La and 1 O) + F (on 3 La), with the surface's La58–O85 formed. It's to the lowest product found, which is at another bond or site than the path. The path's own is -3.14 eV in r²SCAN+rVV10. The lowest product also has La55–O82 and La58–O85 formed, which its energy includes. The lowest product found with no halogen in an anion's site and no new bond between anions is F (on 2 La) + F (on 3 La), which leaves two unpaired electrons on the surface's anions. DFT also met a lower product, in which the surface's O66 and O84 have bonded, for a reaction energy of -5.55 eV in r²SCAN+rVV10.", "r²SCAN+rVV10": -4.7, "HSE06-D3(BJ)": -4.2, "rev-vdW-DF2": -4.28, "RPBE": -3.64}, {"member": "bare monoclinic ZrO₂(-111)", "note": "Its path ends as F (on 1 O and 1 Zr) + F (on 1 Zr), with the surface's Zr91–O101 parted. It's to the lowest product found, which is at another bond or site than the path. The path's own is -2.47 eV in r²SCAN+rVV10. The lowest product found is F (on 1 Zr) + F (on 3 Zr), which leaves two unpaired electrons on the surface's anions.", "r²SCAN+rVV10": -4.13, "HSE06-D3(BJ)": -3.67, "rev-vdW-DF2": -3.55, "RPBE": -2.97}, {"member": "bare rutile GeO₂(110)", "note": "Its own record lists a doubt. Its path ends as F (on 1 Ge) + F (on 1 O). It's to the lowest product found, which is at another bond or site than the path. The path's own is -2.56 eV in r²SCAN+rVV10. The lowest product found is another form of F (on 1 Ge) + F (on 1 O).", "r²SCAN+rVV10": -2.66, "HSE06-D3(BJ)": -2.43, "rev-vdW-DF2": -2.34, "RPBE": -1.71}, {"member": "bare rutile SnO₂(110)", "note": "Its own record lists a doubt. Its path ends as F (on 1 O) + F (on 1 Sn).", "r²SCAN+rVV10": -2.98, "HSE06-D3(BJ)": -2.79, "rev-vdW-DF2": -2.64, "RPBE": -2.09}, {"member": "bare wurtzite ZnO(10-10)", "note": "Its path ends as 2 F (each on 2 Zn). It's to the lowest product found, which is at another bond or site than the path. The path's own is -4.02 eV in r²SCAN+rVV10. The lowest product found is another form of 2 F (each on 2 Zn). The product's fragments have taken electrons from the slab's valence band, which all but closes its gap. Semilocal DFT tends to spread such holes out, and so probably puts this product too low.", "r²SCAN+rVV10": -4.2, "HSE06-D3(BJ)": -2.4, "rev-vdW-DF2": -3.98, "RPBE": -3.65}, {"member": "bare α-Al₂O₃(0001)", "note": "Its path ends as F (on 1 Al) + F (on 1 O). It's to the lowest product found, which is at another bond or site than the path. The path's own is -3.24 eV in r²SCAN+rVV10. The lowest product found is 2 F (each on 1 Al). The product's fragments have taken electrons from the slab's valence band, which all but closes its gap. Semilocal DFT tends to spread such holes out, and so probably puts this product too low.", "r²SCAN+rVV10": -5.17, "HSE06-D3(BJ)": -3.67, "rev-vdW-DF2": -5.32, "RPBE": -5.12}, {"member": "bare α-Al₂O₃(1-102)", "note": "The product that was found isn't a plain one, since the surface's O141 and O146 have bonded. Its reaction energy is -4.36 eV in r²SCAN+rVV10."}, {"member": "bare β-Si₃N₄(0001)", "note": "Its own record lists a doubt. Its path ends as 2 F (each on 1 Si).", "r²SCAN+rVV10": -9.04, "HSE06-D3(BJ)": -8.56, "rev-vdW-DF2": -8.38, "RPBE": -7.89}, {"member": "bare β-Si₃N₄(10-10)", "note": "Its own record lists a doubt. Its path ends as 2 F (each on 1 Si), with the surface's N44–Si80 and N45–Si81 and N47–Si83 parted.", "r²SCAN+rVV10": -11.55, "HSE06-D3(BJ)": -10.83, "rev-vdW-DF2": -10.92, "RPBE": -10.67}], "agreement": {"margin": 0.03, "all methods but RPBE": {"on_each_member's_sign": {"agree": 26, "disagree": 0}, "on_each_pair's_order": {"agree": 306, "disagree": 15, "too_close_to_tell": 4}}, "all methods": {"on_each_member's_sign": {"agree": 26, "disagree": 0}, "on_each_pair's_order": {"agree": 301, "disagree": 18, "too_close_to_tell": 6}}, "HSE06-D3(BJ) against r²SCAN+rVV10": {"on_each_member's_sign": {"agree": 26, "disagree": 0}, "on_each_pair's_order": {"agree": 308, "disagree": 12, "too_close_to_tell": 5}, "mean_difference": 0.501, "mean_absolute_difference_as_percent_of_the_mean_size": 9.2, "mean_absolute_difference_in_changes_between_members_as_percent_of_their_mean_size": 14.4}, "rev-vdW-DF2 against r²SCAN+rVV10": {"on_each_member's_sign": {"agree": 26, "disagree": 0}, "on_each_pair's_order": {"agree": 318, "disagree": 3, "too_close_to_tell": 4}, "mean_difference": 0.4, "mean_absolute_difference_as_percent_of_the_mean_size": 7.6, "mean_absolute_difference_in_changes_between_members_as_percent_of_their_mean_size": 8.8}, "RPBE against r²SCAN+rVV10": {"on_each_member's_sign": {"agree": 26, "disagree": 0}, "on_each_pair's_order": {"agree": 315, "disagree": 5, "too_close_to_tell": 5}, "mean_difference": 0.872, "mean_absolute_difference_as_percent_of_the_mean_size": 16.0, "mean_absolute_difference_in_changes_between_members_as_percent_of_their_mean_size": 9.7}}}, {"quantity": "the adsorption energy, in eV", "methods_and_checks": ["Plane-wave PAW DFT on slabs in VASP 6.6.1, with no zero-point terms. A learned potential proposed the structures, r²SCAN+rVV10 converged them, and any other method is a single point on those. This sort of step hasn't been checked against measurements. Where 17 saddles from the same search were set against experiments, mostly for small molecules on silicon and metals, r²SCAN+rVV10's energy from the gas was off by 0.38 eV on average (70% of their mean size), and too low in 16. These checks, and any counts of repeated searches, are from calculations in our DFT code, another code. The quickest 26 of 28 steps that were searched afresh in both codes had the same sort of outcome, though in one a search found only a part of the path. Their r²SCAN+rVV10 barriers and other energies differed by a mean 0.018 eV (under 2%), and by at most 0.05 eV but for two reaction energies (0.13 and 0.28 eV), whose searches probably found different products. The other 2 weren't compared. RPBE has no dispersion term, so can put a state that dispersion binds, as it does a large adsorbed molecule, far too high. The methods' agreement is therefore also counted without it."], "members": [{"member": "a free monolayer of h-BN", "note": "Its own record lists a doubt.", "r²SCAN+rVV10": -0.29, "HSE06-D3(BJ)": 0.09, "rev-vdW-DF2": -0.38, "RPBE": -0.12}, {"member": "bare amorphous Al₂O₃", "note": "Its own record lists a doubt. One of its states has no gap, and so no true spin state.", "r²SCAN+rVV10": -0.23, "HSE06-D3(BJ)": -0.04, "rev-vdW-DF2": -0.25, "RPBE": -0.05}, {"member": "bare amorphous InGaZnO₄", "note": "Its own record lists a doubt.", "r²SCAN+rVV10": -0.28, "HSE06-D3(BJ)": -0.04, "rev-vdW-DF2": -0.16, "RPBE": 0.25}, {"member": "bare anatase TiO₂(101)", "r²SCAN+rVV10": -0.3, "HSE06-D3(BJ)": -0.09, "rev-vdW-DF2": -0.22, "RPBE": 0.12}, {"member": "bare bixbyite In₂O₃(111)", "r²SCAN+rVV10": -0.46, "HSE06-D3(BJ)": 0.12, "rev-vdW-DF2": -0.5, "RPBE": -0.19}, {"member": "bare rutile GeO₂(110)", "note": "Its own record lists a doubt.", "r²SCAN+rVV10": -0.3, "HSE06-D3(BJ)": -0.12, "rev-vdW-DF2": -0.19, "RPBE": 0.16}], "agreement": {"margin": 0.03, "all methods but RPBE": {"on_each_member's_sign": {"agree": 4, "disagree": 2}, "on_each_pair's_order": {"agree": 0, "disagree": 10, "too_close_to_tell": 5}}, "all methods": {"on_each_member's_sign": {"agree": 1, "disagree": 5}, "on_each_pair's_order": {"agree": 0, "disagree": 11, "too_close_to_tell": 4}}, "HSE06-D3(BJ) against r²SCAN+rVV10": {"on_each_member's_sign": {"agree": 4, "disagree": 2}, "on_each_pair's_order": {"agree": 2, "disagree": 5, "too_close_to_tell": 8}, "mean_difference": 0.297, "mean_absolute_difference_as_percent_of_the_mean_size": 95.7, "mean_absolute_difference_in_changes_between_members_as_percent_of_their_mean_size": 213.1}, "rev-vdW-DF2 against r²SCAN+rVV10": {"on_each_member's_sign": {"agree": 6, "disagree": 0}, "on_each_pair's_order": {"agree": 6, "disagree": 2, "too_close_to_tell": 7}, "mean_difference": 0.0267, "mean_absolute_difference_as_percent_of_the_mean_size": 24.7, "mean_absolute_difference_in_changes_between_members_as_percent_of_their_mean_size": 131.1}, "RPBE against r²SCAN+rVV10": {"on_each_member's_sign": {"agree": 3, "disagree": 3}, "on_each_pair's_order": {"agree": 6, "disagree": 3, "too_close_to_tell": 6}, "mean_difference": 0.338, "mean_absolute_difference_as_percent_of_the_mean_size": 109.1, "mean_absolute_difference_in_changes_between_members_as_percent_of_their_mean_size": 228.7}}}]}